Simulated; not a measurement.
{"formula": "MnFeRh6", "space_group": "P4/mmm", "property": "magnetic ground state among collinear orders", "method": {"name": "r²SCAN", "program": "dft", "known_error": "On metals of V to Ni other than oxides and halides in our tests, it told rightly whether a magnet has a net moment or is an antiferromagnet in 82 of 96, made strong magnets' net moments 14% too large on average, and gave moments to 13 of 22 that have no magnetic order. Its competing phases and elements may have used any of our builds. Put on one zero, their energies agreed within 0.13 meV per atom in nine of ten, but about one magnetic run in fifty ended in another state."}, "notes": ["The moments are spins alone, and a site's is that within a sphere whose radius is about 0.4 of its atom's shortest bond.", "A label such as Rh2 counts that element's sites, in the structure's order.", "Moments that are too large can reverse the polarisation's sign, as they do in iron.", "r²SCAN puts the magnetic metals Cr, Fe and Co too low in energy beside many of their compounds, so one that has been made can seem unstable, most of all where that element is among its competing phases.", "In our tests r²SCAN made most magnetic metals' net moments too large, a few by over half. A weak moment can be several times too large, and even a large one may not be real."], "caution": "Some of these results are doubtful; see the notes after them.", "values": {"magnetic_order": "ferrimagnetic", "kind_of_order_is_decided_in_this_method": true, "net_moment_μB_per_formula_unit": 0.54, "magnetisation_T": 0.058, "site_moments_μB": {"Mn": -3.75, "Fe": 3.34, "Rh2": 0.33, "Rh3": 0.2}, "spin_polarisation_at_fermi_level_percent": -22, "list_of_orders": [{"order": "the ground state's order (spins opposed in none of the Mn–Mn pairs at 3.79 Å and all of the Fe–Mn pairs at 3.80 Å)", "energy_meV_per_magnetic_atom": -142}, {"order": "spins opposed in half of the Mn–Mn pairs at 3.79 Å and none of the Fe–Mn pairs at 3.80 Å", "energy_meV_per_magnetic_atom": -119}, {"order": "spins opposed in none of the Mn–Mn pairs at 3.79 Å and half of the Fe–Mn pairs at 3.80 Å", "energy_meV_per_magnetic_atom": -96}, {"order": "spins opposed in all of the Mn–Mn pairs at 3.79 Å and half of the Fe–Mn pairs at 3.80 Å", "energy_meV_per_magnetic_atom": -80}, {"order": "parallel spins", "energy_meV_per_magnetic_atom": 0}]}, "structure": {"cell": {"a": 3.786, "c": 7.584}, "sites": [["Mn", "1a", 0, 0, 0], ["Fe", "1b", 0, 0, 0.5], ["Rh", "1c", 0.5, 0.5, 0], ["Rh", "1d", 0.5, 0.5, 0.5], ["Rh", "4i", 0, 0.5, 0.253]], "relaxed_in": "r²SCAN", "starting_structure": "a calculated one from the Alexandria database"}, "ground_state": {"method": "r²SCAN", "program": "dft", "energy_above_hull_meV_per_atom": 20}, "notes_on_the_results": {"notes": ["By their coarse meshes of k-points, the list's energies can be several meV off.", "The polarisation is averaged over about 0.1 eV, and is negative since it favours the minority spin.", "Spins are opposed in all of the Fe–Mn pairs at 3.79 Å and in none of the Fe–Fe pairs at 5.35 Å.", "This is the lowest state found from 11 collinear starts. The list's distances and energies, per Mn or Fe atom, are from rougher runs with fewer k-points, on the structure relaxed from parallel spins. With the two compared states relaxed and with the full k-points, this state lies 138 meV per Mn or Fe atom below parallel spins. The list leaves out further states, from −84 up."]}}